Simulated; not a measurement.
{"formula": "Ca3SbP", "space_group": "Cm", "property": "Mössbauer parameters", "of": {"nucleus": "121Sb"}, "method": {"name": "r²SCAN+rVV10", "program": "dft", "known_error": "In our tests its isomer shifts missed 16 measured ones by 0.5 mm/s on average, and its quadrupole couplings missed 83 measured ones of various elements, three of them Sb's, by 10% in the median."}, "notes": ["The parameters are for atoms at rest. Velocities are for the γ ray of 37.13 keV. The coupling is eQVzz, for the ground level's tabulated quadrupole moment Q of −543 mb (Stone, IAEA, INDC(NDS)-0833, 2021). A site's number counts its element's sites in the structure's order.", "The isomer shift is against InSb, from the density at the nucleus by a straight line that is fitted to the measured shifts of 16 sites. In our tests that line put InSb itself at +0.47 mm/s, and not at zero. How well it ranks similar crystals hasn't been tested.", "Spin–orbit coupling is left out, which can move the gradients at and beside Sb. In our tests it moved some heavy elements' by next to nothing, and Bi's in Bi₂Se₃ by over half.", "Where the asymmetry is near 1, the signs and Vzz's axis say little.", "The remaining notes are on the crystal's structure and ground state.", "Without spin–orbit coupling, a narrow gap in r²SCAN+rVV10 of a compound of Sb, Te, Hg or Tl can be too wide as well as too narrow."], "caution": "The crystal's structure or ground state is in some doubt; see the notes after the results.", "values": {"sites": {"Sb1": {"isomer_shift_mm_per_s": 1.5, "quadrupole_coupling_mm_per_s": 3.24, "Vzz_1e21_V_per_m2": -7.39, "asymmetry": 0.78, "Vzz_axis": "at 43° to its shortest bond (to Ca)"}, "Sb2": {"isomer_shift_mm_per_s": 1.6, "quadrupole_coupling_mm_per_s": 4.43, "Vzz_1e21_V_per_m2": -10.1, "asymmetry": 0.9, "Vzz_axis": "along b"}}, "mean_isomer_shift_mm_per_s": 1.55}, "structure": {"cell": {"a": 18.086, "b": 4.555, "c": 7.541, "beta": 92.6}, "sites": [["Ca", "2a", 0, 0, 0], ["Ca", "2a", 0.0518, 0, 0.5296], ["Ca", "2a", 0.298, 0, 0.0839], ["Ca", "2a", 0.3776, 0, 0.5648], ["Ca", "2a", 0.6505, 0, 0.9342], ["Ca", "2a", 0.7076, 0, 0.4175], ["Sb", "2a", 0.2231, 0, 0.7076], ["Sb", "2a", 0.8806, 0, 0.2863], ["P", "2a", 0.1419, 0, 0.2011], ["P", "2a", 0.51, 0, 0.7598]], "relaxed_in": "r²SCAN+rVV10", "starting_structure": "a calculated one from the Alexandria database"}, "ground_state": {"method": "r²SCAN+rVV10", "program": "dft", "energy_above_hull_meV_per_atom": 60, "magnetic_order": "none"}, "notes_on_the_results": {"notes": ["By Löwdin's projections, Sb1's valence shell holds 1.57 s and 4.32 p electrons, of which the p orbital along the axis of Vzz holds 1.45 electrons, and the two across it 1.44 each on average; Sb2's valence shell holds 1.57 s and 4.38 p electrons, of which the p orbital along the axis of Vzz holds 1.49 electrons, and the two across it 1.45 each on average. These counts move charge from anions to cations, so they compare only between sites with like neighbours, and to about 0.03 electron. In our tests an imbalance of under 0.2 electron followed the gradient poorly. In a few test crystals an s electron was worth about −19 mm/s of shift, and a p electron +1.", "The remaining notes are on the crystal's structure and ground state.", "The crystal lies 60 meV per atom above another structure of this formula, one from Alexandria in space group Pnma."]}, "run_times": {"this_property": ["r²SCAN+rVV10 single point with electric field gradients (10 atoms, 120 k-points): 91 s on 4 vCPUs (Intel Xeon).", "r²SCAN+rVV10 single point (10 atoms, 120 k-points): 97 s on 4 vCPUs (Intel Xeon).", "Together these used 13 vCPU-minutes."]}}